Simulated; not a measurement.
{"formula": "Li2AgPtCl8", "space_group": "P-1", "property": "refractive index and optical absorption", "method": {"name": "r²SCAN by independent particles, moved to HSE06's gap, without excitons, local fields, phonons or spin–orbit coupling", "program": "dft", "known_error": "We have no test on magnets, and in our tests on 54 other crystals with direct gaps over 1.2 eV, it missed the refractive index measured below the gap by 3% on average."}, "notes": ["Spin–orbit coupling, which is left out, may change the gap and this spectrum.", "The onsets share the error of HSE06's gap. We have no test on such magnets, and in our tests on 44 magnetic insulators of 3d metals HSE06 missed the measured gap by 0.7 eV on average.", "The remaining notes are on the crystal's structure and ground state.", "r²SCAN can choose the wrong magnetic order, or give one to a crystal that really has none."], "caution": "Some of these results are doubtful; see the notes after them.", "values": {"refractive_index_at_long_wavelengths": 2.67, "electronic_permittivity": 7.1, "refractive_index_at_589_nm": 1.54, "refractive_index_at_589_nm_by_polarisation": {"at 49° from b": 0.0, "at 40° from a": 2.06, "at 26° from c": 2.42}, "birefringence_at_long_wavelengths": 1.71, "birefringence_at_589_nm": 2.416, "abbe_number": null, "onset_of_direct_absorption_at_1_per_μm_eV": 1.38, "onset_above_band_gap_eV": 0.02, "onset_of_direct_absorption_at_10_per_μm_eV": 1.38, "direct_absorption_at_589_nm_per_μm": 0.16, "efficiency_of_an_ideal_solar_cell_0.5_μm_thick_by_direct_absorption_percent": 27.8}, "structure": {"cell": {"a": 6.066, "b": 6.326, "c": 7.669, "alpha": 83.43, "beta": 81.71, "gamma": 77.76}, "sites": [["Li", "2i", 0.4326, 0.4456, 0.2537], ["Ag", "1a", 0, 0, 0], ["Pt", "1b", 0, 0, 0.5], ["Cl", "2i", 0.1802, 0.1373, 0.6969], ["Cl", "2i", 0.2256, 0.1449, 0.2632], ["Cl", "2i", 0.2707, 0.6752, 0.5105], ["Cl", "2i", 0.2936, 0.6759, 0.9988]], "relaxed_in": "r²SCAN", "starting_structure": "a calculated one from the Alexandria database"}, "ground_state": {"method": "r²SCAN", "program": "dft", "energy_above_hull_meV_per_atom": 56, "magnetic_order": "antiferromagnetic"}, "notes_on_the_results": {"notes": ["Every transition is moved up by 0.93 eV, which makes the least direct gap 1.38 eV, as in HSE06. The band gap in HSE06 is 1.36 eV, and without phonons nothing is absorbed between the two.", "The transition across r²SCAN's least direct gap is weak: its Kane energy 2|p|²/m is 0.59 eV, as a mean over polarisations. No transition at that point up to 3.0 eV higher has a mean Kane energy of 1 eV. But absorption is strong just above that gap, so the transition across the least direct gap doesn't describe the edge.", "Some polarisation reaches 1 per μm at 1.38 eV, and at 2.25 eV all of them do, a spread of 0.87 eV. The first polarisation lies at 50° from b and the last at 41° from a, 85° apart. In between, the strongest absorption falls back to 0.26 per μm, at 2.10 eV.", "Up to 8 eV, the mean ε₂, smoothed by 0.1 eV, has peaks of 1.6 at 2.8 eV, 3.5 at 3.9 eV, 3.1 at 5.5 eV and 3.6 at 6.6 eV.", "Light of 589 nm lies above the direct gap, so the index there is the real part of a complex one, which we haven't tested and which can change fast with the wavelength. The mean index rises by 1.7655 from 656 to 486 nm, for an Abbe number of 0.3, which doesn't count, since the crystal absorbs at or near those wavelengths.", "Sunlight (AM1.5G) offers 34.2 mA/cm² above the band gap of 1.36 eV, of which a film 500 nm thick on a mirror, with no reflection at its front, absorbs 28.4. With only the radiative loss of a perfect absorber with that gap, a film's efficiency would be 27.8%. That is as uncertain as the absorption near the edge.", "The shift exceeds the gap that it corrects, so the strength of the absorption near the edge is uncertain. Where that absorption is strong, the index is uncertain too, even at long wavelengths. In a magnet one shift for all transitions is crude, and those within an ion's own shell, which colour many such crystals, are missing. If p, d or f levels of Pt form a band edge, spin–orbit coupling mixes them, which can brighten a weak or forbidden transition, though not one that parity forbids, and can shrink the spread between polarisations.", "The remaining notes are on the crystal's structure and ground state.", "Against the structure on which the magnetic orders were first compared, the lowest one's relaxation shifts atoms by up to 0.06 Å.", "In r²SCAN, a gap as narrow as this crystal's is often half the real one, or less."]}, "run_times": {"this_property": ["HSE06 single point with band energies (24 atoms, 18 k-points, bands at 9 k-points, spin-polarised): 1.7 min on 32 vCPUs (Intel Xeon).", "r²SCAN single point with independent-particle optics (24 atoms, 160 k-points, 214 bands, k·p interpolation between the k-points, spin-polarised): 5.6 min on 16 vCPUs (Intel Xeon).", "r²SCAN single point with independent-particle optics (24 atoms, 160 k-points, 1 k-point for the optics, 40 empty bands, spin-polarised): 4.0 min on 16 vCPUs (Intel Xeon).", "Together these used 3.5 vCPU-hours."]}}